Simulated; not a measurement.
{"formula": "Ti2TaNi9", "space_group": "P4/mmm", "property": "electric field gradients and quadrupole couplings", "method": {"name": "r²SCAN", "program": "our DFT code", "known_error": "In our tests on 74 crystals, 83 quadrupole couplings of various elements lay typically 10% from the measured ones, and within 25% four times in five, though small ones can be far off."}, "notes": ["The gradients are for atoms at rest. Vzz is the tensor's principal value of largest size. A coupling is the size of eQVzz/h, for the isotope's tabulated quadrupole moment Q (Stone, IAEA, INDC(NDS)-0833, 2021). A site's number counts its element's sites in the structure's order.", "Spin–orbit coupling is left out, which can move the gradients at and beside Ta. In our tests it moved some heavy elements' by next to nothing, and Bi's in Bi₂Se₃ by over half.", "The gradient at Ni1, Ni2, Ni3 and Ni4 is less sure than the known error says. In our repeats of gradients over 0.3 × 10²¹ V/m² that passed our other checks, our DFT code's and VASP's sizes differed by over a quarter at 17 of 48 sites of Ni and 12 of 44 of Ir, against 4% of all others."], "caution": "Some of these results are doubtful; see the notes after them.", "structure": {"cell": {"a": 3.599, "c": 10.794}, "sites": [["Ti", "2g", 0, 0, 0.3373], ["Ta", "1a", 0, 0, 0], ["Ni", "1c", 0.5, 0.5, 0], ["Ni", "2e", 0, 0.5, 0.5], ["Ni", "2h", 0.5, 0.5, 0.3341], ["Ni", "4i", 0, 0.5, 0.1692]], "relaxed_in": "r²SCAN", "starting_structure": "a calculated one from the Alexandria database"}, "values": {"sites": {"Ti": {"Vzz_1e21_V_per_m2": -0.15, "asymmetry": 0.0, "Vzz_axis": "along c", "isotope": "49Ti", "quadrupole_coupling_size_MHz": 0.912, "highest_NQR_line_MHz": 0.195}, "Ta": {"Vzz_1e21_V_per_m2": 3.05, "asymmetry": 0.0, "isotope": "181Ta", "quadrupole_coupling_size_MHz": 234, "highest_NQR_line_MHz": 50.2}, "Ni1": {"Vzz_1e21_V_per_m2": -1.93, "asymmetry": 0.0, "isotope": "61Ni", "quadrupole_coupling_size_MHz": 7.55, "highest_NQR_line_MHz": 3.77}, "Ni2": {"Vzz_1e21_V_per_m2": -2.97, "asymmetry": 0.01, "isotope": "61Ni", "quadrupole_coupling_size_MHz": 11.6, "highest_NQR_line_MHz": 5.82}, "Ni3": {"Vzz_1e21_V_per_m2": -2.74, "asymmetry": 0.0, "isotope": "61Ni", "quadrupole_coupling_size_MHz": 10.7, "highest_NQR_line_MHz": 5.37}, "Ni4": {"Vzz_1e21_V_per_m2": -2.58, "asymmetry": 0.07, "isotope": "61Ni", "quadrupole_coupling_size_MHz": 10.1, "highest_NQR_line_MHz": 5.05}}}, "ground_state": {"method": "r²SCAN", "program": "our DFT code", "energy_above_hull_meV_per_atom": 69, "magnetic_order": "none"}, "notes_on_the_results": {"notes": ["At Ti, a coarser mesh of k-points changes the gradient by 21%.", "At Ta, Ni1, Ni2, Ni3 and Ni4, a coarser mesh of k-points may change the gradient by up to a quarter, or by 0.04 × 10²¹ V/m² where it is small."]}, "run_times": {"this_property": ["Our DFT code, r²SCAN single point with electric field gradients (12 atoms, 1,296 k-points): 22 s on 16 vCPUs (Intel Xeon).", "Our DFT code, r²SCAN single point with electric field gradients (12 atoms, 588 k-points): 76 s on 4 vCPUs (Intel Xeon).", "Together these used 11 vCPU-minutes."]}}